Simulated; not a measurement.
{"formula": "Be2BrCl3", "space_group": "Cm", "property": "refractive index and optical absorption", "method": {"name": "r²SCAN+rVV10 by independent particles, moved to HSE06's gap, without excitons, local fields, phonons or spin–orbit coupling", "program": "dft", "known_error": "In our tests on 54 crystals with direct gaps over 1.2 eV, it missed the refractive index measured below the gap by 3% on average, while Abbe numbers were about a quarter too high, and absorption near the edge was often only half the measured."}, "notes": ["Local fields would lower the index and the absorption most for light polarised perpendicular to its chains.", "The onsets rest on HSE06's gap, which is too narrow in such halides, and leave out excitons, which lower a real edge and so take back part of that error. In our tests on five, that gap lay from 1.5 eV under the measured edge of absorption to 0.3 above it.", "The remaining notes are on the crystal's structure and ground state.", "The gap of a halide in r²SCAN+rVV10 is typically 25 to 35% too narrow, by our tests."], "structure": {"cell": {"a": 11.196, "b": 5.278, "c": 5.258, "beta": 117.31}, "sites": [["Be", "4b", 0, 0.2463, 0], ["Br", "2a", 0.3759, 0, 0.6478], ["Cl", "2a", 0.1111, 0, 0.9007], ["Cl", "2a", 0.6098, 0, 0.3085], ["Cl", "2a", 0.8921, 0, 0.1089]], "relaxed_in": "r²SCAN+rVV10", "starting_structure": "a calculated one from the Open Quantum Materials Database"}, "values": {"refractive_index_at_long_wavelengths": 1.7, "electronic_permittivity": 2.88, "refractive_index_at_589_nm": 1.72, "refractive_index_at_589_nm_by_polarisation": {"at 21° from a": 1.69, "at 49° from c": 1.71, "along b": 1.75}, "birefringence_at_long_wavelengths": 0.06, "birefringence_at_589_nm": 0.063, "abbe_number": 53, "onset_of_direct_absorption_at_1_per_μm_eV": 7.65, "onset_above_band_gap_eV": 0.31, "onset_of_direct_absorption_at_10_per_μm_eV": 8.09, "direct_absorption_at_589_nm_per_μm": 0, "efficiency_of_an_ideal_solar_cell_0.5_μm_thick_by_direct_absorption_percent": 0.0}, "ground_state": {"method": "r²SCAN+rVV10", "program": "dft", "energy_above_hull_meV_per_atom": 14, "magnetic_order": "none"}, "notes_on_the_results": {"notes": ["Every transition is moved up by 0.77 eV, which makes the least direct gap 7.46 eV, as in HSE06. The band gap in HSE06 is 7.34 eV, and without phonons nothing is absorbed between the two.", "The transition across r²SCAN+rVV10's least direct gap, at Γ, is weak: its Kane energy 2|p|²/m is 0.53 eV, as a mean over polarisations. The first transition at that point whose mean Kane energy is 1 eV or more lies 0.18 eV higher.", "Some polarisation reaches 1 per μm at 7.54 eV, and at 7.98 eV all of them do, a spread of 0.44 eV. The first polarisation lies nearly perpendicular to the ab plane and the last along b, 90° apart.", "Up to 14 eV, the mean ε₂, smoothed by 0.1 eV, has a peak of 7.0 at 10.9 eV."]}, "run_times": {"this_property": ["HSE06 single point with band energies (6 atoms, 42 k-points, bands at 5 k-points): 8 s on 16 vCPUs (AMD EPYC).", "r²SCAN+rVV10 single point with independent-particle optics (6 atoms, 135 k-points, 47 bands, k·p interpolation between the k-points): 18 s on 4 vCPUs (AMD EPYC).", "r²SCAN+rVV10 single point with independent-particle optics (6 atoms, 135 k-points, 1 k-point for the optics, 19 empty bands): 13 s on 4 vCPUs (AMD EPYC).", "Together these used 4.2 vCPU-minutes."]}}